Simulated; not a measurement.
{"formula": "LaPdSn2", "space_group": "Cmcm", "property": "Bader charges", "method": {"name": "r²SCAN, with Bader's analysis of the density", "program": "our DFT code", "known_error": "In our tests on over 100 crystals, our DFT code's and VASP's mean charges of an element differed by 0.01 e in the median, and by about 0.3 e at most, in perchlorates, where our DFT code's match a calculation with all the electrons."}, "notes": ["Sites are numbered by element in the order of the structure's list, and are given only where an element's atoms differ by 0.05 e or more.", "A Bader charge is not an oxidation state: in a salt it's usually smaller, and in an alloy it also counts how the atoms share the space.", "Our own script averages the atoms' charges, and gives any maximum of the density on a bond between two like atoms of a non-metal or metalloid to those atoms.", "Electrons between the atoms, as in an electride, count as an atom's unless the density has a maximum there.", "The values leave out spin–orbit coupling."], "structure": {"cell": {"a": 4.553, "b": 19.24, "c": 4.634}, "sites": [["La", "4c", 0, 0.1081, 0.25], ["Pd", "4c", 0, 0.323, 0.25], ["Sn", "4c", 0, 0.458, 0.25], ["Sn", "4c", 0, 0.7488, 0.25]], "relaxed_in": "r²SCAN", "starting_structure": "a calculated one from the Materials Project"}, "values": {"mean_charges_e": {"La": 1.53, "Pd": -1.02, "Sn": -0.26}, "charges_of_unlike_sites_e": {"Sn1": -0.64, "Sn2": 0.13}, "mean_basin_volumes_Å3": {"La": 24.7, "Pd": 22.8, "Sn": 27.0}}, "ground_state": {"method": "r²SCAN", "program": "our DFT code", "energy_above_hull_meV_per_atom": 0, "magnetic_order": "none"}, "run_times": {"this_property": ["Our DFT code, r²SCAN single point with Bader charges (8 atoms, 540 k-points): 33 s on 4 vCPUs (AMD EPYC)."]}}